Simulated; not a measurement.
{"material": "amorphous Zr₅₇Mg₂₉La₁₄ oxide", "nominal_atomic_percent": {"La": 5.3, "Mg": 10.98, "O": 62.12, "Zr": 21.59}, "how_its_cells_were_made": "The learned potential PET-MAD-S 1.6 cooled 6 melts of about 100 atoms (starting temperature 3600 to 4200 K) at 80 to 93 K/ps, with its pressure corrected to DFT's, to 45% of their starting temperature, and then to 300 K in a few ps. VASP, in r²SCAN+rVV10 without spin, then relaxed each glass's atoms and volume at 0 K. Springs kept the hot anions from pairing. So fast a quench leaves more disorder than a real glass has, and the composition may really crystallise or unmix.", "cells": 6, "density": {"method": "The volume that VASP's r²SCAN+rVV10 gave after the learned potential's quench.", "known_error": "It was 4% from the measured density (root mean square) in 45 oxide glasses and dense films.", "g_per_cm3": 5.11}, "thermal_conductivity": {"method": "Calculated by the harmonic theory of Allen and Feldman, in r²SCAN+rVV10 without spin, by our plane-wave PAW DFT code. That relaxed each cell's atoms again at its volume, to 0.003 eV/Å, and found its force constants by perturbation theory, at 500 eV and Γ. They were interpolated to 4×4×4 wavevectors, with the long-ranged forces of the Born charges. A mode's diffusivity sums its couplings to the others by the heat flux, and we gave that sum's delta function a Gaussian's standard deviation of 1.1 to 1.2 meV, which is four spacings of the lower half of the modes. The modes have Bose–Einstein statistics, and the structure is frozen at every temperature. Anharmonicity, the long free paths of sound waves, any electrons' heat and a film's interfaces are left out.", "known_error": "It usually reads low, and it failed its check on films. For about 55 bulk oxide glasses at room temperature, it gave a median 0.8 of the measured value, and 0.65 to 1.1 for eight in ten. About a quarter of those were measured as diffusivities, which we multiplied by our own heat capacities. For 19 oxide and nitride films the median was 0.8 too, but that range was 0.5 to 1.6, and it predicted the changes between one laboratory's films no better than assuming none. In–Zn and In–Ga–Zn oxides read 0.45 to 0.75, and no oxide of Hf or Zr could be checked. Other temperatures are nearly unchecked, and the cold values can be much lower still, as Si₃N₄'s was at 100 K.", "numerical_tests": "In tests on three to fourteen oxide cells each, other k-points, a higher cutoff or HSE06 moved the value at 300 K by under 2%. Twice the atoms moved Al₂O₃'s by 2%, and SiO₂'s by −1 ± 8%. VASP's force constants, with our own sum, agreed within 3% in two cells.", "at_300_k_w_per_m_k": 0.96, "its_standard_error_over_the_cells": 0.01, "by_cell_at_300_k_w_per_m_k": {"1": 0.957, "2": 0.965, "3": 0.941, "4": 1.0, "5": 0.97, "6": 0.928}, "thermal_diffusivity_at_300_k_mm2_per_s": 0.388, "by_temperature_w_per_m_k": {"100 K": 0.45, "150 K": 0.652, "200 K": 0.795, "250 K": 0.893, "300 K": 0.96, "400 K": 1.04, "500 K": 1.08, "600 K": 1.11}}, "minimum_thermal_conductivity": {"method": "Cahill and Pohl's formula, for comparison, with the speeds of sound from Voigt's averages of VASP's r²SCAN+rVV10 elastic constants. For those a learned potential proposed how the ions follow a strain.", "known_error": "For about 75 oxides and nitrides, the value at 300 K was a median 1.0 times the measured one, and 0.7 to 1.6 for eight in ten. Such cells' Young's moduli average about a fifth under the measured ones, so the speeds are probably a tenth low.", "longitudinal_and_transverse_speeds_km_per_s": [5.94, 3.14], "at_300_k_w_per_m_k": 1.1, "at_high_temperature_w_per_m_k": 1.2}, "thermodynamics": {"method": "Our harmonic sums over the same r²SCAN+rVV10 modes of our DFT code, at constant volume.", "known_error": "They weren't checked against measurements. They leave out anharmonicity, expansion, the glass transition and the configurational entropy.", "heat_capacity_j_per_g_k": {"100 K": 0.187, "150 K": 0.296, "200 K": 0.38, "250 K": 0.44, "300 K": 0.483, "400 K": 0.537, "500 K": 0.566, "600 K": 0.584}, "vibrational_entropy_at_300_k_j_per_k_and_mole_of_atoms": 19.2, "zero_point_energy_mev_per_atom": 66.3}, "vibrations": {"method": "Our sums over the same harmonic r²SCAN+rVV10 modes and Allen–Feldman diffusivities of our DFT code, with the cells pooled. A participation ratio is 1 where all atoms share a mode's energy equally.", "known_error": "They weren't checked against measurements. In four cells of various glasses, VASP's wavenumbers agreed within about 5 cm⁻¹ (root mean square). So small a cell describes the lowest band poorly, and overstates a localised mode's participation ratio.", "columns": ["per cent of the modes", "their mean diffusivity in mm²/s", "per cent of the conductivity at 300 K", "their mean participation ratio at Γ", "per cent of the infrared intensity at Γ, by the Born charges of every cell"], "by_wavenumber_per_cm": {"0 to 50": [1.0, 1.213, 4.1, 0.14, 0.1], "50 to 100": [5.9, 0.587, 11.4, 0.2, 1.1], "100 to 150": [8.8, 0.48, 13.8, 0.29, 2.1], "150 to 200": [8.9, 0.428, 12.0, 0.37, 4.6], "200 to 250": [9.0, 0.399, 10.9, 0.43, 7.6], "250 to 300": [8.9, 0.369, 9.6, 0.44, 11.3], "300 to 350": [8.6, 0.347, 8.2, 0.43, 14.2], "350 to 400": [8.9, 0.352, 8.1, 0.42, 14.0], "400 to 450": [8.5, 0.335, 6.8, 0.41, 14.6], "450 to 500": [7.7, 0.307, 5.2, 0.38, 11.2], "500 to 550": [6.9, 0.283, 4.0, 0.35, 9.0], "550 to 600": [5.4, 0.251, 2.5, 0.31, 4.3], "600 to 650": [3.2, 0.212, 1.1, 0.26, 2.5], "650 to 700": [3.6, 0.231, 1.2, 0.25, 1.4], "700 to 750": [3.2, 0.199, 0.8, 0.19, 1.2], "750 to 800": [1.4, 0.131, 0.2, 0.11, 0.7], "800 to 850": [0.2, 0.024, 0.0, 0.04, 0.1]}}, "dielectric_response": {"method": "Perturbation theory in r²SCAN+rVV10 by our DFT code, on a shifted 2×2×2 mesh, with the ions' part from the harmonic modes at Γ. One soft mode can dominate that part in a cell, so these are medians over every cell.", "known_error": "These weren't themselves checked against measurements. In 356 oxide cells both constants were a median 2% above those of a method in VASP, whose static constant erred by about 25% against measured oxides. That one was 1.6 to 1.8 times too high for five of nine films with much La or Zr, and only 0.4 to 0.6 of the four highest measured constants, those of Nb₂O₅, SrTa₂O₆, LaLuO₃ and a bismuth borate.", "electronic_dielectric_constant": 4.18, "static_dielectric_constant": 21.5, "mean_born_charges_e": {"La": 4.19, "Mg": 2.12, "O": -2.45, "Zr": 4.94}}, "run_times": ["r²SCAN+rVV10 relaxation, perturbation theory with a field and Allen–Feldman sums in our DFT code, 6 runs (98 to 103 atoms): 533 to 637 s each on 16 vCPUs (AMD EPYC)."]}